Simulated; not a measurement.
{"formula": "C8H12Br4", "space_group": "P2_1/c", "property": "effective masses", "method": {"name": "r²SCAN+rVV10 without spin–orbit coupling or phonons, as the bare bands' conductivity masses, averaged over each edge's carriers at 300 K", "program": "The DFT code and BoltzTraP2 26.3.1"}, "notes": ["A carrier's mass is the harmonic mean over directions.", "The distance to the next band is the least at one k-point, among the states within 0.1 eV of the edge.", "Coordinates of k are in the reciprocal axes of the conventional cell.", "The remaining notes are on the crystal's structure and ground state.", "In a crystal of molecules, the gap in r²SCAN+rVV10 was typically 35 to 45% narrower than by G₀W₀ in our tests."], "caution": "Some of these results are doubtful; see the notes after them.", "values": {"electron_mass_mₑ": 2.1, "electron_masses_by_direction_mₑ": {"at 14° from the normal to the bc plane": 1.4, "at 14° from c": 2.3, "along b": 4.4}, "electron_density_of_states_mass_mₑ": 3.8, "effective_density_of_conduction_states_at_300_K_per_cm3": 1.8e+20, "conduction_bottom_at": "near k = (0.19, 0.02, −0.55)", "distance_to_the_next_conduction_band_eV": 0.0, "hole_mass_mₑ": 3.0, "hole_masses_by_direction_mₑ": {"at 13° from the normal to the ab plane": 1.6, "along b": 4.5, "at 13° from a": 7.3}, "hole_density_of_states_mass_mₑ": 4.4, "effective_density_of_valence_states_at_300_K_per_cm3": 2.3e+20, "valence_top_at": "zone-boundary point k = (0.5, 0, 0)", "distance_to_the_next_valence_band_eV": 0.0}, "structure": {"cell": {"a": 7.294, "b": 9.596, "c": 9.121, "beta": 118.08}, "sites": [["C", "4e", 0.0133, 0.0689, 0.409], ["C", "4e", 0.0565, 0.0326, 0.2683], ["C", "4e", 0.1708, 0.0037, 0.5779], ["C", "4e", 0.2982, 0.1058, 0.7122], ["H", "4e", 0.0052, 0.182, 0.418], ["H", "4e", 0.0532, 0.5785, 0.7431], ["H", "4e", 0.2045, 0.075, 0.2868], ["H", "4e", 0.2046, 0.1822, 0.7354], ["H", "4e", 0.2731, 0.5729, 0.0648], ["H", "4e", 0.4072, 0.0561, 0.8278], ["Br", "4e", 0.1542, 0.6163, 0.4419], ["Br", "4e", 0.4729, 0.2185, 0.6447]], "relaxed_in": "r²SCAN+rVV10", "starting_structure": "a measured one from the Crystallography Open Database"}, "ground_state": {"method": "r²SCAN+rVV10", "program": "dft", "energy_above_hull_meV_per_atom": 98, "magnetic_order": "none"}, "notes_on_the_results": {"on_the_method": {"known_error": "We have no test on crystals of molecules or on bands as narrow as its holes', whose masses depend strongly on the functional, and whose real carriers often hop as small polarons."}}, "run_times": {"this_property": ["r²SCAN+rVV10 single point with band energies, 7 runs (48 atoms, 20 k-points): from 6 s (bands at 2 k-points) to 48 s (bands at 320 k-points) on 16 vCPUs (AMD EPYC), summing to 3.1 min.", "BoltzTraP2, band interpolation and Boltzmann transport (48 atoms, 13 bands, 566 irreducible k-points): 18 s on 4 vCPUs (AMD EPYC).", "Together these used 51 vCPU-minutes."]}}